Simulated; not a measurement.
{"formula": "RaFe2CmO5", "space_group": "P4/mmm", "property": "magnetic ordering temperature, exchange couplings and magnons", "method": {"name": "r²SCAN linear response, with a classical Monte Carlo", "program": "The DFT code and UppASD 6.0.2", "known_error": "For each of ten metals of 3d elements in our tests, it gave too high an ordering temperature, by a factor of up to two, and for SrFeO₃ by four."}, "notes": ["These values belong to the calculated collinear order, which may well not be the real one, and another order would have others.", "The spins are turned slightly, with all the electrons free to relax, and the energy is mapped on E = −Σ J e·e over pairs of unit vectors, so a positive J favours parallel spins.", "The response is on a k-mesh of 567 points, with 192 empty bands and a smearing of 0.1 eV.", "The response leaves out the U with which the crystal was relaxed.", "The Curie–Weiss temperature is much rougher than an ordering temperature, and can have the wrong sign where couplings compete.", "An element's sites are numbered as they come in the structure.", "The remaining notes are on the crystal's structure and ground state.", "Nearly all the compounds of Cm and Ra from which the hull is built are copies of like elements' compounds, so a missing competing phase is likelier than usual.", "r²SCAN+U can choose the wrong magnetic order, or give one to a crystal that really has none."], "caution": "Some of these results are doubtful; see the notes after them.", "structure": {"cell": {"a": 3.993, "c": 7.692}, "sites": [["Ra", "1a", 0, 0, 0], ["Fe", "2h", 0.5, 0.5, 0.2656], ["Cm", "1b", 0, 0, 0.5], ["O", "1c", 0.5, 0.5, 0], ["O", "4i", 0, 0.5, 0.3075]], "relaxed_in": "r²SCAN+U (U = 2.5 eV on Fe)", "starting_structure": "a guess, made by putting other elements into another crystal's structure, with its cell estimated from like compounds, by learned potentials and a fit to DFT's volumes"}, "values": {"neel_temperature_K": null}, "ground_state": {"method": "r²SCAN+U", "program": "dft", "energy_above_hull_meV_per_atom": 22, "magnetic_order": "antiferromagnetic"}, "notes_on_the_results": {"notes": ["Because of the f moments of Cm, none of the figures below is given as a value.", "In this calculation it is an insulator, with a gap of 0.28 eV. That is judged on a k-mesh, between whose points so narrow a gap may close. Its spins are Fe 4.29 and Cm 6.95 μB, with what they induce around them. The moment on O1 (0.22 μB) counts as induced, and not as a spin. Spin–orbit coupling is left out, and the functional describes the f moments of Cm badly, so what follows may be far from the truth.", "The chief couplings in meV, each with the first atom's number of such neighbours and how their spins lie: Fe–Cm −5.9 (4 at 3.35 Å, half opposed); Fe–Fe +64.9 (1 at 3.61 Å, parallel), −28.0 (4 at 3.99 Å, opposed), −0.13 (1 at 4.09 Å, parallel), +1.2 (2 at 5.65 Å, parallel), +0.3 (2 at 5.65 Å, parallel), −2.4 (4 at 5.71 Å, opposed), +1.2 (8 at 8.67 Å, opposed); Cm–Cm −0.49 (4 at 3.99 Å, opposed).", "All of one atom's couplings add up to: Fe +184, Cm +6.80 meV. In such a sum each counts as positive where it favours this order. The model fades them out between 7 and 14 Å, and each sum is of the faded ones, though the chief couplings are given whole. Pairs that the crystal's symmetry relates have different couplings in this order, which no Heisenberg model on a rigid lattice would give. The couplings are therefore averaged for all but the magnons, and then add up to: Fe +182, Cm +2.12 meV. In the model, parallel spins lie 93 meV per spin above this order, with the structure held.", "Cooled in UppASD, the model ends in a spiral or canted state, 0.34 meV per spin below this order. That gain is 0.6% of the cooled state's energy. In that state the Fe–Cm pairs at 3.35 Å that are parallel in this order have a mean cosine of −0.12, and the Fe–Cm pairs at 3.35 Å that are opposed in this order have a mean cosine of −0.12.", "In a classical Monte Carlo (UppASD) the cooled state orders at 407 K, against 704 K in mean field. That state isn't the collinear order that was calculated. Couplings from small turns may not hold so far from the calculated order, so they suggest only that turning some spins would lower it. The Curie–Weiss temperature is −213 K for these classical spins.", "The remaining notes are on the crystal's structure and ground state.", "The crystal lies 22 meV per atom above another structure of this formula, one built by analogy with a form of BaNdFe₂O₅, in space group Pmma.", "The lowest calculated mixture of competing phases rests on the fitted energy of Fe, with which that metal's compounds are usually off by 0.1 eV for each of its atoms, and seldom by over 0.3. Alloys and other metal-rich compounds of Fe are left out in r²SCAN+U, and one of them might lower the mixture.", "The crystal comes out as a metal with its U, which suits insulators: a U favours moments, and an order of charges or orbitals that would open a gap can be missed."]}, "run_times": {"this_property": ["r²SCAN single point (18 atoms, 72 k-points, spin-polarised, light settings): 36 s on 4 vCPUs (AMD EPYC).", "r²SCAN single point with exchange couplings (18 atoms, 567 k-points, spin-polarised): 41 min on 32 vCPUs (AMD EPYC).", "UppASD, classical Heisenberg Monte Carlo temperature scan with the model's ground state and spin waves (6 spins and 818 couplings per cell, supercells of some thousands of spins): 28 s on 16 vCPUs (Intel Xeon).", "Together these used 22 vCPU-hours."]}}